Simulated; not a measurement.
{"formula": "Ag2AlAsSe4", "space_group": "I-4", "property": "electric field gradients and quadrupole couplings", "method": {"name": "r²SCAN+rVV10", "program": "dft", "known_error": "In our tests on 74 crystals, 83 quadrupole couplings of various elements lay typically 10% from the measured ones, and within 25% four times in five, though small ones can be far off."}, "notes": ["The gradients are for atoms at rest. Vzz is the tensor's principal value of largest size. A coupling is the size of eQVzz/h, for the isotope's tabulated quadrupole moment Q (Stone, IAEA, INDC(NDS)-0833, 2021). A site's number counts its element's sites in the structure's order.", "The remaining notes are on the crystal's structure and ground state.", "r²SCAN+rVV10 puts Cu's and Ag's filled d levels too high, so such a compound's gap is typically 0.6 to 1.1 eV too narrow, and can close."], "structure": {"cell": {"a": 6.054, "c": 11.308}, "sites": [["Ag", "2a", 0, 0, 0], ["Ag", "2c", 0, 0.5, 0.25], ["Al", "2b", 0, 0, 0.5], ["As", "2d", 0, 0.5, 0.75], ["Se", "8g", 0.2304, 0.2342, 0.618]], "relaxed_in": "r²SCAN+rVV10", "starting_structure": "a calculated one from the Alexandria database"}, "values": {"sites": {"Ag1": {"Vzz_1e21_V_per_m2": 4.84, "asymmetry": 0.0}, "Ag2": {"Vzz_1e21_V_per_m2": 1.61, "asymmetry": 0.0}, "Al": {"Vzz_1e21_V_per_m2": 0.35, "asymmetry": 0.0, "isotope": "27Al", "quadrupole_coupling_size_MHz": 1.25, "highest_NQR_line_MHz": 0.376}, "As": {"Vzz_1e21_V_per_m2": -0.76, "asymmetry": 0.0, "Vzz_axis": "along c", "isotope": "75As", "quadrupole_coupling_size_MHz": 5.75, "highest_NQR_line_MHz": 2.88}, "Se": {"Vzz_1e21_V_per_m2": 15.5, "asymmetry": 0.79}}}, "ground_state": {"method": "r²SCAN+rVV10", "program": "dft", "energy_above_hull_meV_per_atom": 127, "magnetic_order": "none"}, "notes_on_the_results": {"notes": ["By Löwdin's projections, As's p orbital along the axis of Vzz holds 0.89 electrons, and the two across it 0.88 each on average. These counts move charge from anions to cations, so they compare only between sites with like neighbours, and to about 0.03 electron. In our tests an imbalance of under 0.2 electron followed the gradient poorly."]}, "run_times": {"this_property": ["r²SCAN+rVV10 single point with electric field gradients (8 atoms, 200 k-points): 29 s on 4 vCPUs (AMD EPYC).", "r²SCAN+rVV10 single point (8 atoms, 200 k-points): 35 s on 4 vCPUs (AMD EPYC).", "Together these used 4.3 vCPU-minutes."]}}